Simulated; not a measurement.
{"formula": "SrInBi", "space_group": "P3m1", "property": "spin–orbit splittings at the band edges", "method": {"name": "r²SCAN with spin–orbit coupling", "program": "dft", "known_error": "In our tests on 11 semiconductors with no atom heavier than tellurium, r²SCAN's split-off energies were typically 5% under the measured ones (in Carrier and Wei, arXiv:cond-mat/0403409), while its gaps are usually too narrow, and its spin splittings have had only one test against measurement (Sakano et al., arXiv:1205.3005)."}, "notes": ["The bands, and so the gap, were made self-consistent with spin–orbit coupling, with no atom moved.", "The remaining notes are on the crystal's structure and ground state.", "Without spin–orbit coupling, the gap in r²SCAN+rVV10 of a compound of Pb, Bi or Po can be far wider than the real one, as it is in PbTe and Bi₂Te₃.", "With spin–orbit coupling a gap in r²SCAN+rVV10 is usually too narrow, so it needn't be nearer the real one than the gap without."], "values": {"r²SCAN_gap_without_the_coupling_eV": 0.3, "r²SCAN_gap_with_the_coupling_eV": 0.0}, "structure": {"cell": {"a": 4.722, "c": 5.347}, "sites": [["Sr", "1a", 0, 0, 0], ["In", "1b", "1/3", "2/3", 0.3737], ["Bi", "1c", "2/3", "1/3", 0.6214]], "relaxed_in": "r²SCAN+rVV10", "starting_structure": "a calculated one from the Alexandria database"}, "ground_state": {"method": "r²SCAN+rVV10", "program": "dft", "energy_above_hull_meV_per_atom": 89, "magnetic_order": "none"}, "notes_on_the_results": {"notes": ["With the coupling any gap is under 0.05 eV in this functional, so there are no band edges to tell of.", "The remaining notes are on the crystal's structure and ground state.", "Another structure of this formula, one from Alexandria in space group Pnma, lies 73 meV per atom below the crystal."]}, "run_times": {"this_property": ["r²SCAN single point, 2 runs (3 atoms): 4 s (5×5×5 k-mesh) and 5 s (448 k-points) on 4 vCPUs (AMD EPYC).", "r²SCAN single point with band energies, 4 runs (3 atoms, 288 k-points): from 4 s (bands at 22 k-points) to 7 s (bands at 133 k-points) on 4 vCPUs (AMD EPYC), summing to 21 s.", "r²SCAN+SOC single point with band energies (3 atoms, 144 k-points, with a search for the band edges over many further k-points): 17 s on 4 vCPUs (AMD EPYC).", "Together these used 3.1 vCPU-minutes."]}}